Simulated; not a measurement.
{"formula": "C4H4N6O2", "space_group": "P2_1/c", "property": "spin–orbit splittings at the band edges", "method": {"name": "r²SCAN with spin–orbit coupling", "program": "dft", "known_error": "In our tests on 11 semiconductors with no atom heavier than tellurium, r²SCAN's split-off energies were typically 5% under the measured ones (in Carrier and Wei, arXiv:cond-mat/0403409), while its gaps are usually too narrow, and its spin splittings have had only one test against measurement (Sakano et al., arXiv:1205.3005)."}, "notes": ["The bands, and so the gap, were made self-consistent with spin–orbit coupling, with no atom moved.", "The crystal has an inversion, which with time reversal keeps every level twofold, so no band's spins are split.", "Coordinates of k are in the reciprocal axes of the conventional cell."], "caution": "The crystal's structure or ground state is in some doubt; see the notes after the results.", "values": {"r²SCAN_gap_without_the_coupling_eV": 1.4, "r²SCAN_gap_with_the_coupling_eV": 1.4, "valence_top_at": "zone-boundary point k = (0.5, 0, 0)", "conduction_bottom_at": "Γ", "valence_spin_splitting_meV": 0, "valence_spin_splitting_coefficient_α_eV_Å": 0, "conduction_spin_splitting_meV": 0, "conduction_spin_splitting_coefficient_α_eV_Å": 0}, "structure": {"cell": {"a": 9.013, "b": 4.994, "c": 6.427, "beta": 89.93}, "sites": [["C", "4e", 0.1338, 0.0213, 0.0592], ["C", "4e", 0.2918, 0.048, 0.1325], ["H", "4e", 0.3219, 0.6468, 0.0957], ["H", "4e", 0.4762, 0.679, 0.685], ["O", "4e", 0.3371, 0.2319, 0.6944], ["N", "4e", 0.0415, 0.2197, 0.1098], ["N", "4e", 0.0965, 0.6974, 0.452], ["N", "4e", 0.3714, 0.6743, 0.624]], "relaxed_in": "r²SCAN+rVV10", "starting_structure": "a measured one from the Crystallography Open Database"}, "ground_state": {"method": "r²SCAN+rVV10", "program": "dft", "energy_above_hull_meV_per_atom": 283, "magnetic_order": "none"}, "notes_on_the_results": {"notes": ["Without the coupling, neither edge is a threefold level that lies clear of the other bands, so no split-off energy is given.", "The remaining notes are on the crystal's structure and ground state.", "Its volume ends 6% smaller than in the measured structure from which it began. The calculation leaves out thermal and zero-point expansion.", "In our tests on crystals of molecules, so narrow a gap in r²SCAN+rVV10 was typically 25 to 40% narrower than HSE06's, which may itself be too narrow."]}, "run_times": {"this_property": ["r²SCAN single point (32 atoms, 36 k-points): 19 s on 4 vCPUs (Intel Xeon).", "r²SCAN single point (32 atoms, 120 k-points): 8 s on 16 vCPUs (AMD EPYC).", "r²SCAN single point with band energies, 2 runs (32 atoms, 36 k-points): 4 s (bands at 20 k-points) and 7 s (bands at 92 k-points) on 16 vCPUs (AMD EPYC).", "r²SCAN+SOC single point with band energies (32 atoms, 36 k-points, with a search for the band edges over many further k-points): 22 s on 16 vCPUs (Intel Xeon).", "Together these used 12 vCPU-minutes."]}}